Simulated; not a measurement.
{"formula": "KCoIO6", "space_group": "P312", "property": "band gap", "method": {"name": "HSE06, without phonons or spin–orbit coupling, but for the values that name the coupling", "program": "dft", "known_error": "In our tests on 44 magnetic insulators of 3d metals, HSE06 missed the measured gap, mostly an edge of absorption, by 0.7 eV on average, and was usually too wide."}, "notes": ["Whether the gap is direct is judged in the zone of the magnetic cell, which is 4 times as large as the crystal's primitive cell and folds its bands.", "Excitations within a partly filled d shell can absorb light far below this gap.", "That is with the moments along c, and is only an estimate, since a magnet's band edges may be other states in the two methods.", "The remaining notes are on the crystal's structure and ground state.", "r²SCAN can choose the wrong magnetic order, or give one to a crystal that really has none."], "caution": "The crystal's structure or ground state is in some doubt; see the notes after the results.", "values": {"band_gap_eV": 3.11, "gap_type": "direct", "least_direct_gap_eV": 3.11, "band_gap_with_spin_orbit_eV": 3.1, "sizes_of_the_largest_moments_within_atomic_spheres_μB": {"Co": 0.9}}, "structure": {"cell": {"a": 4.974, "c": 6.058}, "sites": [["K", "1a", 0, 0, 0], ["Co", "1d", "1/3", "2/3", 0.5], ["I", "1f", "2/3", "1/3", 0.5], ["O", "6l", 0.0037, 0.3826, 0.6753]], "relaxed_in": "r²SCAN", "starting_structure": "a calculated one from the Open Quantum Materials Database"}, "ground_state": {"method": "r²SCAN", "program": "dft", "energy_above_hull_meV_per_atom": 15, "band_gap_eV": 0.92, "band_gap_with_spin_orbit_eV": 0.91, "magnetic_order": "antiferromagnetic"}, "notes_on_the_results": {"notes": ["The gap with spin–orbit coupling is HSE06's, less the 0.01 eV that the coupling takes from the gap in r²SCAN on this structure.", "The remaining notes are on the crystal's structure and ground state.", "In its magnetic order, a distortion strains the crystal by up to 0.6% and shifts atoms by up to 0.06 Å, which is averaged out in the structure that is given."]}, "run_times": {"this_property": ["HSE06 single point with band energies (36 atoms, 18 k-points, bands at 5 k-points, spin-polarised): 3.3 min on 32 vCPUs (Intel Xeon)."]}}